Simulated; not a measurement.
{"formula": "Ga2AsP", "space_group": "R3m", "property": "Seebeck coefficient against doping and temperature", "of": {"carriers": "electrons"}, "method": {"name": "Boltzmann equation at a constant relaxation time, on r²SCAN's bands with spin–orbit coupling", "program": "The DFT code and BoltzTraP2 26.3.1"}, "notes": ["BoltzTraP2 interpolated the bands from 396 k-points that symmetry leaves distinct, and misses further points near the edges by about 1 meV.", "Each mass is that of one parabolic band with as many electrons and the same conductivity or Seebeck coefficient.", "The values without an axis are for grains of all orientations side by side.", "While one sign of carrier conducts, the coefficient depends on how the relaxation time changes with energy, and not on its length. The second set of values has scattering in proportion to the density of states, which in doped crystals missed measurements by more, nearly always falling short, and sometimes had the wrong sign.", "Doping only moves the Fermi level in the static crystal's bands, which is crude at 10²¹ per cm³. Phonon drag and polarons are left out, and whether the crystal can be so doped or so heated isn't calculated.", "The remaining notes are on the crystal's structure and ground state.", "The gap in r²SCAN is typically 20 to 30% too narrow, by our tests."], "caution": "Some of these results are doubtful; see the notes after them.", "values": {"net_doping_per_cm3": [1e+18, 1e+19, 1e+20, 1e+21], "seebeck_coefficient_microvolt_per_K": {"300 K": [-359, -218, -109, -49], "600 K": [-553, -363, -202, -93], "900 K": [-651, -455, -273, -131]}, "seebeck_coefficient_with_scattering_by_density_of_states_microvolt_per_K": {"300 K": [-204, -53, -25, -22], "600 K": [-363, -179, -65, -40], "900 K": [-469, -276, -120, -58]}, "seebeck_coefficient_by_axis_microvolt_per_K": {"a": {"300 K": [-352, -211, -112, -47], "600 K": [-551, -362, -203, -91], "900 K": [-650, -454, -272, -128]}, "c": {"300 K": [-384, -241, -102, -53], "600 K": [-560, -367, -200, -99], "900 K": [-655, -459, -275, -139]}}, "conductivity_over_relaxation_time_1e18_per_ohm_m_s": {"300 K": [0.16, 1.4, 12, 83], "600 K": [0.12, 1.2, 10, 82], "900 K": [0.1, 0.99, 9.4, 81]}, "conductivity_over_relaxation_time_by_axis_1e18_per_ohm_m_s": {"a": {"300 K": [0.19, 1.6, 13, 94], "600 K": [0.13, 1.3, 12, 92], "900 K": [0.11, 1.1, 11, 90]}, "c": {"300 K": [0.1, 1.0, 9.2, 62], "600 K": [0.087, 0.86, 7.9, 62], "900 K": [0.075, 0.75, 7.2, 63]}}, "undoped_seebeck_coefficient_microvolt_per_K": {"900 K": -286}, "undoped_seebeck_coefficient_with_scattering_by_density_of_states_microvolt_per_K": {"900 K": -314}, "undoped_seebeck_coefficient_by_axis_microvolt_per_K": {"a": {"900 K": -256}, "c": {"900 K": -386}}, "undoped_conductivity_over_relaxation_time_1e18_per_ohm_m_s": {"900 K": 0.0014}, "undoped_conductivity_over_relaxation_time_by_axis_1e18_per_ohm_m_s": {"a": {"900 K": 0.0016}, "c": {"900 K": 0.00094}}, "undoped_carriers_of_each_sign_per_cm3": {"900 K": 8600000000000000.0}, "fermi_level_above_the_conduction_band_bottom_eV": {"300 K": [-0.02, 0.06, 0.16, 0.36], "600 K": [-0.14, -0.02, 0.12, 0.35], "900 K": [-0.31, -0.13, 0.06, 0.32]}, "conductivity_mass_in_electron_masses": {"300 K": [0.18, 0.2, 0.24, 0.34], "600 K": [0.24, 0.24, 0.27, 0.34], "900 K": [0.28, 0.28, 0.3, 0.35]}, "seebeck_mass_in_electron_masses": {"300 K": [0.35, 0.52, 0.86, 1.6], "600 K": [0.79, 0.84, 1.1, 1.6], "900 K": [1.1, 1.1, 1.3, 1.7]}, "highest_power_factor_over_relaxation_time_1e10_W_per_m_K2_s": {"300 K": 20, "600 K": 71, "900 K": 140}, "doping_at_that_power_factor_per_cm3": {"300 K": 9e+20, "600 K": 1e+21, "900 K": 1e+21}, "seebeck_coefficient_at_that_power_factor_microvolt_per_K": {"300 K": -52, "600 K": -93, "900 K": -131}, "with_a_coefficient_of_at_least_100_microvolt_per_K": {"highest_power_factor_over_relaxation_time_1e10_W_per_m_K2_s": {"300 K": 14, "600 K": 70}, "doping_at_that_power_factor_per_cm3": {"300 K": 1e+20, "600 K": 8e+20}, "seebeck_coefficient_at_that_power_factor_microvolt_per_K": {"300 K": -101, "600 K": -100}}, "gap_of_these_bands_eV": 1.38}, "structure": {"cell": {"a": 3.93, "c": 19.261}, "sites": [["Ga", "3a", 0, 0, 0], ["Ga", "3a", 0, 0, 0.4952], ["As", "3a", 0, 0, 0.6224], ["P", "3a", 0, 0, 0.1226]], "relaxed_in": "r²SCAN", "starting_structure": "a calculated one from the Materials Project"}, "ground_state": {"method": "r²SCAN", "program": "dft", "energy_above_hull_meV_per_atom": 10, "magnetic_order": "none"}, "notes_on_the_results": {"notes": ["The bands have a gap of 1.38 eV, against a gap of 1.46 eV without spin–orbit coupling.", "Within 0.3 eV of their bottom, the conduction bands have minima at Γ (one valley), at the zone-boundary point k = (0, 0.5, 1) (3 valleys, 0.08 eV higher), at Γ (one valley, 0.22 eV higher) and at the zone-boundary point k = (0, 0.5, 1) (3 valleys, 0.27 eV higher). Here k is in the reciprocal axes of the conventional cell. Valleys with a barrier of under 15 meV between them count as one.", "The undoped values hang on the gap, and the coefficient above all on the assumption that electrons and holes have the same relaxation time. At 900 K they hold only for a perfect crystal, since a real one's defects can outnumber so few carriers. At 300 and 600 K the gap is too wide for the sums to give them.", "The highest power factor is sought among the dopings of 10¹⁷ to 10²¹ per cm³ that give the coefficient the carriers' own sign, and leave the Fermi level within 0.5 eV of the gap. At 600 and 900 K it is still rising at one of those limits. At 300 and 600 K its coefficient is under 100 μV/K in size, so the carriers' own conduction of heat would leave a poor thermoelectric.", "The remaining notes are on the crystal's structure and ground state.", "Another structure of this formula, one from Alexandria in space group I-42d, lies 6 meV per atom below the crystal."], "on_the_method": {"known_error": "In our only tests with gaps over 1 eV in r²SCAN, on three oxides and TiCoSb, whose gaps reach 2.2 eV, it fell short of all 14 measured coefficients, typically by a third."}}, "run_times": {"this_property": ["r²SCAN+SOC single point with band energies, 2 runs (4 atoms, 108 k-points): 9 s (bands at 16 k-points) and 10 s (bands at 58 k-points) on 4 vCPUs (AMD EPYC).", "r²SCAN+SOC single point with band energies, 2 runs (4 atoms, 108 k-points): 10 s (bands at 155 k-points) and 19 s (bands at 199 k-points) on 16 vCPUs (AMD EPYC).", "BoltzTraP2, band interpolation and Boltzmann transport (4 atoms, 12 bands, 396 irreducible k-points): 33 s on 4 vCPUs (AMD EPYC).", "BoltzTraP2, band interpolation and search for valleys (4 atoms, 12 bands, 396 irreducible k-points): 35 s on 4 vCPUs (AMD EPYC).", "Together these used 14 vCPU-minutes."]}}